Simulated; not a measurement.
{"formula": "Nb3Mo3Al2", "space_group": "R32", "property": "Bader charges", "method": {"name": "r²SCAN, with Bader's analysis of the density", "program": "our DFT code", "known_error": "In our tests on over 100 crystals, our DFT code's and VASP's mean charges of an element differed by 0.01 e in the median, and by about 0.3 e at most, in perchlorates, where our DFT code's match a calculation with all the electrons."}, "notes": ["A Bader charge is not an oxidation state: in a salt it's usually smaller, and in an alloy it also counts how the atoms share the space.", "Our own script averages the atoms' charges, and gives any maximum of the density on a bond between two like atoms of a non-metal or metalloid to those atoms.", "Electrons between the atoms, as in an electride, count as an atom's unless the density has a maximum there."], "structure": {"cell": {"a": 7.172, "c": 8.741}, "sites": [["Nb", "9d", 0.7473, 0, 0], ["Mo", "9e", 0.2508, 0, 0.5], ["Al", "6c", 0, 0, 0.2526]], "relaxed_in": "r²SCAN", "starting_structure": "a calculated one from the Materials Project"}, "values": {"mean_charges_e": {"Nb": 0.41, "Mo": -0.65, "Al": 0.37}, "mean_basin_volumes_Å3": {"Nb": 16.1, "Mo": 19.1, "Al": 12.1}}, "ground_state": {"method": "r²SCAN", "program": "our DFT code", "energy_above_hull_meV_per_atom": 30, "magnetic_order": "none"}, "run_times": {"this_property": ["Our DFT code, r²SCAN single point with Bader charges (8 atoms, 686 k-points): 46 s on 4 vCPUs (AMD EPYC)."]}}